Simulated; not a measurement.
{"formula": "BaAg2SiTe3S", "space_group": "Cm", "property": "electric field gradients and quadrupole couplings", "method": {"name": "r²SCAN+rVV10", "program": "dft", "known_error": "In our tests on 74 crystals, 83 quadrupole couplings of various elements lay typically 10% from the measured ones, and within 25% four times in five, though small ones can be far off."}, "notes": ["The gradients are for atoms at rest. Vzz is the tensor's principal value of largest size. A coupling is the size of eQVzz/h, for the isotope's tabulated quadrupole moment Q (Stone, IAEA, INDC(NDS)-0833, 2021). A site's number counts its element's sites in the structure's order.", "Spin–orbit coupling is left out, which can move the gradients at and beside Te. In our tests it moved some heavy elements' by next to nothing, and Bi's in Bi₂Se₃ by over half.", "The remaining notes are on the crystal's structure and ground state.", "r²SCAN+rVV10 puts Cu's and Ag's filled d levels too high, so such a compound's gap is typically 0.6 to 1.1 eV too narrow, and can close."], "caution": "Some of these results are doubtful; see the notes after them.", "structure": {"cell": {"a": 8.87, "b": 10.448, "c": 6.552, "beta": 129.08}, "sites": [["Ag", "4b", 0, 0.24, 0], ["Ba", "2a", 0.4491, 0, 0.4528], ["Si", "2a", -0.0065, 0, 0.5405], ["Te", "2a", 0.6488, 0, 0.1205], ["Te", "4b", 0.1441, 0.1975, 0.5181], ["S", "2a", 0.0182, 0, 0.8829]], "relaxed_in": "r²SCAN+rVV10", "starting_structure": "a calculated one from the Open Quantum Materials Database"}, "values": {"sites": {"Ag": {"Vzz_1e21_V_per_m2": 9.0, "asymmetry": 0.12}, "Ba": {"Vzz_1e21_V_per_m2": 1.93, "asymmetry": 0.32, "isotope": "137Ba", "quadrupole_coupling_size_MHz": 11.0, "highest_NQR_line_MHz": 5.61}, "Si": {"Vzz_1e21_V_per_m2": -1.49, "asymmetry": 0.5}, "Te1": {"Vzz_1e21_V_per_m2": 39.7, "asymmetry": 0.67}, "Te2": {"Vzz_1e21_V_per_m2": 38.3, "asymmetry": 0.64}, "S": {"Vzz_1e21_V_per_m2": 9.77, "asymmetry": 0.81, "Vzz_axis": "towards a neighbouring Si", "isotope": "33S", "quadrupole_coupling_size_MHz": 16.4, "highest_NQR_line_MHz": 9.05}}}, "ground_state": {"method": "r²SCAN+rVV10", "program": "dft", "energy_above_hull_meV_per_atom": 59, "magnetic_order": "none"}, "notes_on_the_results": {"notes": ["By Löwdin's projections, S's p orbital along the axis of Vzz holds 1.35 electrons, and the two across it 1.71 each on average. These counts move charge from anions to cations, so they compare only between sites with like neighbours, and to about 0.03 electron. In our tests such counts followed large changes of a gradient, but not always those of about 10%.", "Where the asymmetry is near 1, Vzz's sign and axis say little."]}, "run_times": {"this_property": ["r²SCAN+rVV10 single point with electric field gradients (8 atoms, 168 k-points): 40 s on 4 vCPUs (AMD EPYC).", "r²SCAN+rVV10 single point (8 atoms, 168 k-points): 60 s on 4 vCPUs (AMD EPYC).", "Together these used 6.7 vCPU-minutes."]}}